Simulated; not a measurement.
{"formula": "AgCuAl2Se4", "space_group": "I-42m", "property": "point defect", "of": {"defect": "Co on Cu's site"}, "method": {"name": "HSE06 supercell at one k-point, with the atoms held where r²SCAN left them after a search in PBEsol, and corrected for its size", "program": "VASP 6.6.1, with our DFT code for the band gap and the permittivities, and pydefect 0.10.1 for the correction", "known_error": "Twelve levels of V to Ni in five semiconductors, none an oxide or halide, lay 0.2 eV too near the valence band on average and up to 0.75."}, "notes": ["Charges from +4 to −4 were calculated, in a supercell of 48 atoms whose images lie 10.6 Å apart. There, at one mean-value k-point, away from Γ, VASP relaxed 47 defect structures with PBEsol, and then, with r²SCAN, the best at each charge that the defect held. A relaxation stops, often at its first step in the second functional, once it is predicted to gain under 4 meV more in the first or 8 meV in the second, and that gain is counted. One that runs out of steps may have up to 50 meV left. The size correction (after Kumagai and Oba) uses a static permittivity of 8.3 to 8.9 by axis.", "VASP then ran HSE06 on four of the defect's structures and on the perfect cell, with the atoms held. Those are the states that were stable in r²SCAN or might become so, with any other spin that lay lowest in PBEsol but that neither of the two could hold, and the hybrid hasn't tested any other charge. The valence-band top is the perfect cell's highest level, moved by r²SCAN's step from its k-point to the true top, and the gap of 1.7 eV is HSE06's by our DFT code.", "Where Co has a partly filled d or f shell, its levels are less sure, since its structures and spins come from semilocal functionals, and a hybrid too can misplace such a shell.", "Only the nearest neighbours are listed, so longer bonds may be left out.", "The remaining notes are on the crystal's structure and ground state.", "r²SCAN puts Cu's and Ag's filled d levels too high, so such a compound's gap is typically 0.6 to 1.1 eV too narrow, and can close."], "structure": {"cell": {"a": 5.595, "c": 11.775}, "sites": [["Ag", "2a", 0, 0, 0], ["Cu", "2b", 0, 0, 0.5], ["Al", "4d", 0, 0.5, 0.25], ["Se", "8i", 0.2346, 0.2346, 0.368]], "relaxed_in": "r²SCAN", "starting_structure": "a calculated one from the Alexandria database"}, "values": {"host_band_gap_eV": 1.75, "stable_charges": [1, 0], "transition_levels": [{"charges": "+1/0", "above_valence_band_eV": 1.04, "below_conduction_band_eV": 0.71}]}, "ground_state": {"method": "r²SCAN", "program": "our DFT code", "energy_above_hull_meV_per_atom": 34, "magnetic_order": "none"}, "notes_on_the_results": {"notes": ["As the Fermi level rises through the gap, the defect's charge goes from +1 to 0. (+1/0) lies 1.04 eV above the valence-band top and 0.71 eV below the conduction-band bottom. No negative state was found to be stable in the gap.", "Counting from the valence-band top, the study from r²SCAN's energies, in the same gap, has (+1/0) at 0.96 eV.", "At a charge of +1, with three unpaired electrons and 92% of the atoms' spin on one Co, it has 4 Se at 2.43 Å, where Cu had 4 Se at 2.42 Å. At a charge of 0, with two unpaired electrons and 98% of the atoms' spin on one Co, it has 4 Se at 2.40 to 2.47 Å, where Cu had 4 Se at 2.42 Å.", "In HSE06 some of the charge is in a band at a charge of +4 and +2, so those are left out."]}, "run_times": {"this_property": ["Our DFT code, r²SCAN single point (8 atoms, 75 k-points): 11 s on 4 vCPUs (Intel Xeon Platinum 8488C).", "Our DFT code, HSE06 single point (8 atoms, 75 k-points): 35 s on 16 vCPUs (Intel Xeon).", "Our DFT code, r²SCAN single point with band energies (8 atoms, 147 k-points, bands at 4 k-points): 12 s on 4 vCPUs (Intel Xeon).", "Our DFT code, r²SCAN DFPT Γ-point phonons, permittivity and Born charges with their ground state (8 atoms, 147 k-points, 8×8×8 k-mesh for the density and further k-points of its own for the field's response): 3.2 min on 4 vCPUs (Intel Xeon 6975P-C).", "pydefect, finite-size charge corrections, 52 runs: 2 to 4 s each on 4 vCPUs, summing to 2.0 min.", "Its runs, timed or not, include those on the perfect crystal, and the semilocal search for the defect's structures."]}}